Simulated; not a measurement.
{"formula": "BaY4Au5", "space_group": "P4/mmm", "property": "Bader charges", "method": {"name": "r²SCAN, with Bader's analysis of the density", "program": "our DFT code", "known_error": "In our tests on over 100 crystals, our DFT code's and VASP's mean charges of an element differed by 0.01 e in the median, and by about 0.3 e at most, in perchlorates, where our DFT code's match a calculation with all the electrons."}, "notes": ["Sites are numbered by element in the order of the structure's list, and are given only where an element's atoms differ by 0.05 e or more.", "A Bader charge is not an oxidation state: in a salt it's usually smaller, and in an alloy it also counts how the atoms share the space.", "Our own script averages the atoms' charges, and gives any maximum of the density on a bond between two like atoms of a non-metal or metalloid to those atoms.", "Electrons between the atoms, as in an electride, count as an atom's unless the density has a maximum there.", "The values leave out spin–orbit coupling."], "structure": {"cell": {"a": 3.638, "c": 18.48}, "sites": [["Ba", "1a", 0, 0, 0], ["Y", "2g", 0, 0, 0.212], ["Y", "2g", 0, 0, 0.4042], ["Au", "1d", 0.5, 0.5, 0.5], ["Au", "2h", 0.5, 0.5, 0.1287], ["Au", "2h", 0.5, 0.5, 0.3082]], "relaxed_in": "r²SCAN", "starting_structure": "a calculated one from the Alexandria database"}, "values": {"mean_charges_e": {"Ba": 1.15, "Y": 1.74, "Au": -1.62}, "charges_of_unlike_sites_e": {"Au1": -1.73, "Au2": -1.5, "Au3": -1.7}, "mean_basin_volumes_Å3": {"Ba": 26.6, "Y": 15.6, "Au": 31.1}}, "ground_state": {"method": "r²SCAN", "program": "our DFT code", "energy_above_hull_meV_per_atom": 53, "magnetic_order": "none"}, "run_times": {"this_property": ["Our DFT code, r²SCAN single point with Bader charges (10 atoms, 392 k-points): 48 s on 4 vCPUs (Intel Xeon)."]}}